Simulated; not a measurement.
{"formula": "NbNi2TeSe2", "space_group": "P2_1/m", "property": "relaxed structure and formation energy", "method": {"name": "r²SCAN+rVV10", "program": "dft", "known_error": "On layered crystals in our tests, it missed measured formation enthalpies by 0.08 eV per atom and volumes by 1.9% on average. Its competing phases and elements may have used any of our builds. Put on one zero, their energies agreed within 0.13 meV per atom in nine of ten, but about one magnetic run in fifty ended in another state."}, "notes": ["The values with spin–orbit coupling rest on a further run, with no atom moved. All the others leave it out.", "The hull is built from a list of measured and predicted phases of these elements, in the same method. Most of those were relaxed by a learned potential and then loosely by DFT, which in a few left the potential's cell as it was.", "In our tests the cohesive energies of 22 transition metals missed by 0.4 eV per atom on average, and a compound carries its elements' errors in proportion.", "The states at the Fermi level are averaged over about 0.1 eV.", "A label such as Ni1 counts that element's sites, in the structure's order.", "Our list of phases has no other structure of this formula, so none was compared."], "structure": {"cell": {"a": 7.343, "b": 3.685, "c": 9.777, "beta": 107.32}, "sites": [["Ni", "2e", 0.0419, 0.25, 0.4303], ["Ni", "2e", 0.5867, 0.25, 0.0882], ["Nb", "2e", 0.2144, 0.25, 0.7093], ["Te", "2e", 0.7183, 0.25, 0.5052], ["Se", "2e", 0.5631, 0.25, 0.841], ["Se", "2e", 0.9308, 0.25, 0.171]], "relaxed_in": "r²SCAN+rVV10", "before_relaxation": {"source": "a calculated one from the Open Quantum Materials Database", "space_group": "P2_1/m", "cell": {"a": 7.29, "b": 3.694, "c": 10.132, "beta": 108.28}, "sites": [["Ni", "2e", 0.0471, 0.25, 0.4337], ["Ni", "2e", 0.5871, 0.25, 0.0881], ["Nb", "2e", 0.2161, 0.25, 0.7093], ["Te", "2e", 0.7072, 0.25, 0.4941], ["Se", "2e", 0.5708, 0.25, 0.8472], ["Se", "2e", 0.9392, 0.25, 0.1806]]}}, "values": {"formation_energy_eV_per_atom": -0.57, "energy_above_hull_meV_per_atom": 25, "cohesive_energy_eV_per_atom": 4.65, "band_gap_eV": 0.0, "states_at_fermi_level_per_eV_per_atom": 0.49, "unenhanced_sommerfeld_coefficient_mJ_per_K2_per_mol_of_atoms": 1.15, "density_g_per_cm3": 6.52, "volume_Å3_per_atom": 21.05, "magnetic_order": "none", "formation_energy_with_spin_orbit_eV_per_atom": -0.567, "band_gap_with_spin_orbit_eV": 0.0, "states_at_fermi_level_with_spin_orbit_per_eV_per_atom": 0.49, "dimensions_of_bonding": 2, "is_polar": false, "nearest_neighbours_Å": {"Ni–Se": 2.35, "Nb–Se": 2.5, "Ni–Te": 2.5}, "neighbours": {"Ni1": "1 Se at 2.42 Å, 2 Ni at 2.48 Å, 3 Te (2 at 2.50 and 1 at 2.69 Å) and 3 Nb (1 at 2.64 and 2 at 2.70 Å)", "Ni2": "4 Se (2 at 2.35, 1 at 2.37 and 1 at 2.41 Å), 2 Ni at 2.59 Å and 2 Nb at 2.78 Å [NiSe₄ tetrahedron, angles 95 to 116°]", "Nb": "3 Se (1 at 2.50 and 2 at 2.58 Å), 5 Ni (1 at 2.64, 2 at 2.70 and 2 at 2.78 Å) and 2 Te at 2.94 Å [1 more Te at 3.60 Å]", "Te": "3 Ni (2 at 2.50 and 1 at 2.69 Å) and 2 Nb at 2.94 Å", "Se1": "3 Ni (2 at 2.35 and 1 at 2.37 Å) and 1 Nb at 2.50 Å", "Se2": "2 Ni at 2.41 and 2.42 Å and 2 Nb at 2.58 Å"}, "shortest_distances_of_other_pairs_Å": {"Nb–Nb": 3.68}, "lowest_mixture_of_other_formulas": [{"formula": "NiNb4Se8", "space_group": "P6_3/mmc", "share_of_atoms": 0.542, "formation_energy_eV_per_atom": -0.969, "structure_is_from": "the Materials Project"}, {"formula": "Ni3Te2", "space_group": "R32", "share_of_atoms": 0.417, "formation_energy_eV_per_atom": -0.168, "structure_is_by_analogy": true}, {"formula": "Ni", "share_of_atoms": 0.042}], "energy_above_that_mixture_meV_per_atom": 25}, "notes_on_the_results": {"notes": ["DFT reaches this structure both by itself and after a learned potential has taken the relaxation's first steps. No distortion of lower symmetry was looked for, except any that an order of spins or orbitals brings, so the crystal may be unstable against one.", "Through its 3 Te and 1 Se, Ni1 shares edges with 2 Ni and 3 Nb, and corners with 3 Ni (Ni–Te/Se–Ni 95 to 110°) and 2 Nb. Through its 4 Se, Ni2 shares edges with 2 Ni and 2 Nb, and corners with 3 Ni (Ni–Se–Ni 103 to 110°) and 1 Nb. Through its 2 Te and 3 Se, Nb shares edges with 5 Ni and 2 Nb, and corners with 3 Ni.", "The strongest bonds, judged by their lengths, form layers, and the shortest contact between those is Te–Te at 3.67 Å.", "The formation energy is relative to ferromagnetic fcc Ni, bcc Nb, trigonal Te and trigonal Se.", "The Ni₃Te₂ in the mixture lies 9 meV per atom below a measured form, which is in space group P2_1/m (COD 1533591).", "No lower state came from starting with parallel or opposed spins."]}, "run_times": {"relaxation_and_ground_state": ["The learned potential PET-OMat, first guess at the structure, which DFT may not use (12 atoms): 11 s on 4 vCPUs (AMD EPYC).", "r²SCAN+rVV10 single point, 3 runs (12 atoms): from 13 s (120 k-points, light settings) to 21 s (36 k-points, spin-polarised) on 4 vCPUs (AMD EPYC), summing to 53 s.", "r²SCAN+rVV10 single point, 16 runs (light settings): from 7 s (12 atoms, 144 k-points) to 56 s (24 atoms, 72 k-points, spin-polarised) on 16 vCPUs (AMD EPYC), summing to 5.2 min.", "r²SCAN+rVV10 relaxation, 5 runs (12 atoms): from 10 s (60 k-points, 5 steps) to 26 s (336 k-points, 4 steps) on 16 vCPUs (AMD EPYC), summing to 91 s.", "r²SCAN+rVV10 single point with band energies (12 atoms, 168 k-points, bands at 270 k-points): 22 s on 16 vCPUs (AMD EPYC).", "r²SCAN+rVV10 single point with density of states (12 atoms, 72 k-points, 576-point k-mesh for the density of states): 15 s on 16 vCPUs (AMD EPYC).", "r²SCAN+rVV10+SOC single point with density of states (12 atoms, 72 k-points, 576-point k-mesh for the density of states): 49 s on 16 vCPUs (AMD EPYC).", "Together these used 2.2 vCPU-hours."]}}